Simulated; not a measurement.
{"formula": "Th2BeC2", "space_group": "I4/mmm", "property": "Bader charges", "method": {"name": "r²SCAN, with Bader's analysis of the density", "program": "our DFT code", "known_error": "In our tests on over 100 crystals, our DFT code's and VASP's mean charges of an element differed by 0.01 e in the median, and by about 0.3 e at most, in perchlorates, where our DFT code's match a calculation with all the electrons."}, "notes": ["A Bader charge is not an oxidation state: in a salt it's usually smaller, and in an alloy it also counts how the atoms share the space.", "Our own script averages the atoms' charges, and gives any maximum of the density on a bond between two like atoms of a non-metal or metalloid to those atoms.", "Electrons between the atoms, as in an electride, count as an atom's unless the density has a maximum there.", "The values leave out spin–orbit coupling."], "structure": {"cell": {"a": 3.82, "c": 11.723}, "sites": [["Th", "4e", 0, 0, 0.3555], ["Be", "2a", 0, 0, 0], ["C", "4e", 0, 0, 0.1492]], "relaxed_in": "r²SCAN", "starting_structure": "a calculated one, made by putting other elements into a structure from the Materials Project or the Crystallography Open Database and relaxing it with the learned potential PET-OMat"}, "values": {"mean_charges_e": {"Th": 1.82, "Be": 1.4, "C": -2.52}, "mean_basin_volumes_Å3": {"Th": 21.7, "Be": 3.9, "C": 19.1}}, "ground_state": {"method": "r²SCAN", "program": "our DFT code", "energy_above_hull_meV_per_atom": 0, "magnetic_order": "none"}, "run_times": {"this_property": ["Our DFT code, r²SCAN single point with Bader charges (5 atoms, 972 k-points): 10 s on 4 vCPUs (Intel Xeon)."]}}